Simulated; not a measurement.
{"formula": "CaZr2Ni9", "space_group": "R-3m", "property": "magnetic ground state among collinear orders", "method": {"name": "r²SCAN", "program": "dft", "known_error": "On metals of V to Ni other than oxides and halides in our tests, it told rightly whether a magnet has a net moment or is an antiferromagnet in 82 of 96, made strong magnets' net moments 14% too large on average, and gave moments to 13 of 22 that have no magnetic order. Its competing phases and elements may have used any of our builds. Put on one zero, their energies agreed within 0.13 meV per atom in nine of ten, but about one magnetic run in fifty ended in another state."}, "notes": ["The moments are spins alone, and a site's is that within a sphere whose radius is about 0.4 of its atom's shortest bond.", "A label such as Ni1 counts that element's sites, in the structure's order.", "Moments that are too large can reverse the polarisation's sign, as they do in iron.", "In our tests r²SCAN made most magnetic metals' net moments too large, a few by over half. A weak moment can be several times too large, and even a large one may not be real."], "caution": "Some of these results are doubtful; see the notes after them.", "structure": {"cell": {"a": 4.865, "c": 23.535}, "sites": [["Ca", "3a", 0, 0, 0], ["Zr", "6c", 0, 0, 0.139], ["Ni", "3b", 0, 0, 0.5], ["Ni", "6c", 0, 0, 0.3335], ["Ni", "18h", 0.1641, 0.8359, 0.2485]], "relaxed_in": "r²SCAN", "starting_structure": "a calculated one from the Alexandria database"}, "values": {"magnetic_order": "ferromagnetic", "kind_of_order_is_decided_in_this_method": false, "net_moment_μB_per_formula_unit": 1.52, "magnetisation_T": 0.11, "site_moments_μB": {"Zr": -0.07, "Ni1": 0.13, "Ni2": 0.36, "Ni3": 0.21}, "spin_polarisation_at_fermi_level_percent": -49, "list_of_orders": [{"order": "parallel spins", "energy_meV_per_magnetic_atom": 0}, {"order": "spins opposed in all of the Ni3–Ni3 pairs at 4.11 Å", "energy_meV_per_magnetic_atom": 2.5}, {"order": "no moments", "energy_meV_per_magnetic_atom": 6.1}]}, "ground_state": {"method": "r²SCAN", "program": "dft", "energy_above_hull_meV_per_atom": 48}, "notes_on_the_results": {"notes": ["By their coarse meshes of k-points, the list's energies can be several meV off.", "The polarisation is averaged over about 0.1 eV, and is negative since it favours the minority spin.", "The magnetic order is undecided, since the lowest states are too close to rank with confidence. One of them has opposed spins and no net moment, and the values are for another. DFT often gives a metal weak moments that the real one lacks, so this one's may not be real.", "This is the lowest state found from 33 collinear starts. The list's distances and energies, per magnetic atom, are from rougher runs with fewer k-points, on the structure relaxed from parallel spins. With the full k-points, and relaxed only where that promised a gain, the best other state lies 2.9 meV per magnetic atom higher. The atoms that count as magnetic here are 8/9 of the Ni."]}}